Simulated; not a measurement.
{"formula": "Sr2SnSe5", "space_group": "P2_12_12", "property": "relaxed structure and ground state", "method": {"name": "rVV10", "program": "VASP 6.6.1", "in_general": "The crystal is relaxed with density functional theory in VASP, a plane-wave PAW code, using rVV10, a nonlocal van der Waals functional, with spin. DFT starts from a learned potential's guess (PET-MAD or PET-OMat) where that lies near the starting structure, and from the starting structure too where the guess goes far. A few collinear magnetic orders are tried wherever a moment survives, and the relaxation keeps the starting symmetry unless such an order lowers it. All this is at 0 K, for perfectly ordered crystals, without zero-point energy, spin–orbit coupling or a Hubbard U. VASP gives the energies, forces and stresses, and our own optimiser moves the atoms and the cell, with the stress corrected for the finite cutoff."}, "values": {"volume_Å3_per_atom": 28.1, "density_g_per_cm3": 5.09, "formation_energy_eV_per_atom": -1.197, "band_gap_eV": 0.7, "least_direct_gap_eV": 0.82, "magnetic_order": "none"}, "structure": {"cell": {"a": 12.301, "b": 16.805, "c": 8.701}, "sites": [["Sr", "4c", 0.117, 0.1789, 0.2563], ["Sr", "4c", 0.1193, 0.1797, 0.7577], ["Sr", "4c", 0.2462, 0.4312, 0.2416], ["Sr", "4c", 0.2474, 0.4304, 0.7397], ["Sn", "4c", 0.0528, 0.6064, 0.5035], ["Sn", "4c", 0.088, 0.6706, 0.9863], ["Se", "2a", 0, 0, 0.3395], ["Se", "2a", 0, 0, 0.8356], ["Se", "2b", 0, 0.5, 0.2723], ["Se", "2b", 0, 0.5, 0.7273], ["Se", "4c", 0.0577, 0.8891, 0.5129], ["Se", "4c", 0.0614, 0.8904, 0.0134], ["Se", "4c", 0.1248, 0.325, 0.995], ["Se", "4c", 0.1354, 0.3182, 0.4948], ["Se", "4c", 0.1268, 0.7375, 0.7171], ["Se", "4c", 0.13, 0.7491, 0.2358], ["Se", "4c", 0.2399, 0.0722, 0.5141], ["Se", "4c", 0.2484, 0.5696, 0.9873]], "relaxed_in": "rVV10", "starting_structure": "a measured one from the Crystallography Open Database", "before_relaxation": {"space_group": "P2_12_12", "cell": {"a": 12.057, "b": 16.583, "c": 8.639}, "sites": [["Sr", "4c", 0.1148, 0.1787, 0.2545], ["Sr", "4c", 0.1172, 0.1793, 0.7584], ["Sr", "4c", 0.2457, 0.4294, 0.2415], ["Sr", "4c", 0.247, 0.4291, 0.7404], ["Sn", "4c", 0.053, 0.6034, 0.5], ["Sn", "4c", 0.0927, 0.674, 0.9855], ["Se", "2a", 0, 0, 0.3489], ["Se", "2a", 0, 0, 0.8433], ["Se", "2b", 0, 0.5, 0.273], ["Se", "2b", 0, 0.5, 0.7204], ["Se", "4c", 0.0579, 0.8914, 0.5117], ["Se", "4c", 0.061, 0.8933, 0.0115], ["Se", "4c", 0.1179, 0.3254, 0.9945], ["Se", "4c", 0.1279, 0.3186, 0.495], ["Se", "4c", 0.1309, 0.7389, 0.723], ["Se", "4c", 0.1333, 0.7482, 0.2344], ["Se", "4c", 0.2424, 0.0731, 0.5132], ["Se", "4c", 0.2454, 0.5698, 0.9876]]}}, "measured": ["Measured at an unlisted temperature: a = 12.057 Å, b = 16.583 Å and c = 8.639 Å (Assoud et al., Chemistry of Materials, 2004; COD 4000404). The relaxed volume is 4.1% larger. In the measured cell, the relaxed fractional coordinates put every atom within 0.10 Å of its measured place. One Se atom's 2 nearest Se in the measured crystal lie at a mean of 2.40 Å, and in the relaxed one the same atoms lie at a mean of 2.52 Å. Either the calculation or the measurement may be at fault, since published coordinates are often much less sure than the cell."], "notes_on_the_results": {"notes": ["Relaxed Sr₂SnSe₅: space group P2_12_12, 64 atoms in the primitive cell, 28.10 Å³ per atom, 5.09 g/cm³", "Neighbours: Sr1, Sr2, Sr3 and Sr4 have 9 Se at 3.14 to 3.63 Å. Sn1 has 6 Se (5 at 2.62 to 3.02 and 1 at 3.48 Å). Sn2 has 4 Se at 2.59 to 2.64 Å [SnSe₄, with angles of 98 to 141°]. Se1 and Se2 have 2 Se at 2.50 to 2.52 Å (104 to 106° apart) and 4 Sr at 3.39 to 3.42 Å. Se3 and Se4 have 2 Sn at 2.72 to 2.77 Å (87 to 89° apart) and 2 Sr at 3.25 to 3.26 Å. Se5 and Se6 have 1 Se at 2.50 to 2.52 Å and 4 Sr at 3.26 to 3.36 Å. Se7, Se8, Se11 and Se12 have 1 Sn at 2.60 to 2.64 Å and 4 Sr at 3.14 to 3.35 Å. Se9 has 2 Sn at 2.64 and 3.02 Å and 3 Sr (1 at 3.31, 1 at 3.35 and 1 at 3.63 Å). Se10 has 2 Sn at 2.59 and 3.48 Å and 3 Sr (1 at 3.28, 1 at 3.30 and 1 at 3.41 Å). The shortest Sn–Sn distance is 3.80 Å.", "Formation energy: −1.197 eV per atom, from fcc Sr (space group Fm-3m), grey Sn (space group Fd-3m) and trigonal Se (space group P3_121).", "Magnetism: no moments survive from a start with parallel spins.", "Band gap (rVV10): 0.70 eV, indirect, from the zone-boundary point k = (0, 0, 0.5) to Γ. The least direct gap is 0.82 eV, at a point near k = (0, 0.17, 0). Here k is in the reciprocal axes of the conventional cell."]}, "run_times": {"this_calculation": ["The learned potential PET-MAD, first guess at the structure, which DFT may not use (64 atoms): 13 s on 4 vCPUs (AMD EPYC).", "VASP, rVV10 single point, 2 runs (64 atoms): 13 min (4 k-points, spin-polarised, light settings) and 27 min (12 k-points) on 32 vCPUs.", "The learned potential PET-OMat, finite-difference Hessian to precondition DFT's relaxation (64 atoms): 17 s on 4 vCPUs (Intel Xeon).", "VASP, rVV10 relaxation (64 atoms, 8 k-points, 4 steps): 80 min on 32 vCPUs (AMD EPYC).", "VASP, rVV10 single point with band energies (64 atoms, 12 k-points, bands at 66 k-points): 3.3 h on 32 vCPUs (Intel Xeon).", "Together these used 170 vCPU-hours."]}}